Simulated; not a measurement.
{"formula": "Cs2PbNb6Cl18", "space_group": "R-3", "property": "spin–orbit splittings at the band edges", "method": {"name": "r²SCAN with spin–orbit coupling", "program": "dft", "known_error": "In our tests on 11 semiconductors with no atom heavier than tellurium, r²SCAN's split-off energies were typically 5% under the measured ones (in Carrier and Wei, arXiv:cond-mat/0403409), while its gaps are usually too narrow, and its spin splittings have had only one test against measurement (Sakano et al., arXiv:1205.3005)."}, "notes": ["The bands, and so the gap, were made self-consistent with spin–orbit coupling, with no atom moved.", "The crystal has an inversion, which with time reversal keeps every level twofold, so no band's spins are split.", "Coordinates of k are in the reciprocal axes of the conventional cell."], "caution": "The crystal's structure or ground state is in some doubt; see the notes after the results.", "values": {"r²SCAN_gap_without_the_coupling_eV": 1.19, "r²SCAN_gap_with_the_coupling_eV": 1.18, "valence_top_at": "zone-boundary point k = (0, 0, 1.5)", "conduction_bottom_at": "near k = (0.25, −0.21, 0.83)", "valence_spin_splitting_meV": 0, "valence_spin_splitting_coefficient_α_eV_Å": 0, "conduction_spin_splitting_meV": 0, "conduction_spin_splitting_coefficient_α_eV_Å": 0}, "structure": {"cell": {"a": 9.451, "c": 26.162}, "sites": [["Cs", "6c", 0, 0, 0.2771], ["Pb", "3a", 0, 0, 0], ["Nb", "18f", 0.0347, 0.1934, 0.5454], ["Cl", "18f", 0.0303, 0.2625, 0.9364], ["Cl", "18f", 0.0405, 0.2286, 0.3924], ["Cl", "18f", 0.0629, 0.2526, 0.166]], "relaxed_in": "r²SCAN+rVV10", "starting_structure": "a measured one from the Crystallography Open Database"}, "ground_state": {"method": "r²SCAN+rVV10", "program": "dft", "energy_above_hull_meV_per_atom": 0, "magnetic_order": "none"}, "notes_on_the_results": {"notes": ["Without the coupling, neither edge is a threefold level that lies clear of the other bands, so no split-off energy is given.", "The remaining notes are on the crystal's structure and ground state.", "Spin–orbit coupling narrows the gap in r²SCAN+rVV10 little, if at all. In our tests on such compounds of Pb, Bi or Po, that gap was typically 20 to 30% narrower than HSE06's, which may itself be too wide."]}, "run_times": {"this_property": ["r²SCAN single point (27 atoms, 16 k-points): 16 s on 4 vCPUs (AMD EPYC).", "r²SCAN single point (27 atoms, 4×4×4 k-mesh): 15 s on 16 vCPUs (AMD EPYC).", "r²SCAN single point with band energies, 3 runs (27 atoms, 16 k-points): from 9 s (bands at 19 k-points) to 14 s (bands at 39 k-points) on 16 vCPUs (AMD EPYC), summing to 34 s.", "r²SCAN+SOC single point with band energies (27 atoms, 16 k-points, with a search for the band edges over many further k-points): 26 s on 16 vCPUs (AMD EPYC).", "Together these used 21 vCPU-minutes."]}}